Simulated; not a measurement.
{"material": "amorphous SiO₂/largely crystalline HfO₂ with an oxide layer of 50% Rb and 50% Zr", "family": "dipole layers between amorphous silica and largely crystalline hafnia", "design": {"dopant": "Rb", "codopant": "Zr", "share": 50}, "added_cations_1e14_per_cm2": {"Rb": 3.63, "Zr": 3.63}, "method": "Learned potentials made this structure. NEP89 quenched the two films, and PET-MAD relaxed them, and then, with every mass set to 25 u, melted the middle of the stack at 5000 K, held it at 3200 K for 4.5 ps, cooled it to 1400 K in 9 ps and then to 100 K, and relaxed it. r²SCAN at 500 eV (PAW, Γ point, dipole correction) then relaxed it for up to 12 steps, towards 0.12 eV/Å. Atoms tagged 0 stayed where the potentials put them, and those tagged 2 moved as one body. The undoped stacks' and crystalline oxides' values were calculated beforehand in the DFT code, with the same PAW files. A threshold shift is the vacuum step of a blank, which is the same stack with a layer of HfO₂, less this stack's.", "check_against_measurements": "This method missed its check: for six elements, differences between mean shifts were 0.32 V off, where 0.25 was allowed and predicting no change gives 0.44. That supports a large change's direction, and not its size. The other quantities are unchecked. No measured shift was compared for Rb. No measured shift was compared for Zr.", "limits": "There is no silicon channel, gate metal or fixed charge, and the layer was put at the interface by hand. The potentials have no explicit long-range electrostatics. PET-MAD's energies favour large dipoles more than r²SCAN's do, so it probably exaggerates differences between layers. The slab's free faces can set its gap. The melt's height is fixed by an assumed volume for each oxide, which the added thickness mostly repeats.", "note": "This is one small glass. Its step scatters from glass to glass by 0.6 to 1.2 V, depending on the layer, so only the mean of many is a prediction. A state's shares are as the DFT code divides it among the atoms, and another division would give other shares.", "zero_of_the_shifts": "The blank only adds HfO₂ to HfO₂, which should shift nothing, yet its vacuum step lies 0.26 ± 0.05 V from that of the stack with no layer, for an unknown cause. So the zero of these shifts is unsure by about that much, and those from the blank were mostly more negative than the measured ones.", "threshold_shift_of_all_cells_V": {"mean": -1.13, "standard_error": 0.084, "cells": 127, "mean_from_the_stack_with_no_layer": -0.869}, "r2SCAN": {"vacuum_step_hafnia_less_silica_eV": -0.773, "slab_gap_eV": 4.035, "highest_filled_state_shares": {"Si": 0.05, "O": 0.91, "Hf": 0.0, "Rb": 0.03, "Zr": 0.0}, "lowest_empty_state_shares": {"Si": 0.0, "O": 0.39, "Hf": 0.6, "Rb": 0.0, "Zr": 0.01}, "threshold_shift_V": -0.468, "largest_force_left_eV_per_angstrom": 0.063, "dopants": {"Rb": {"effective_coordination_number": 6.7, "oxygen_bond_angstrom": 2.905, "share_of_its_oxygens_on_Si": 0.69, "share_of_its_oxygens_on_Hf": 0.35}, "Zr": {"effective_coordination_number": 4.87, "oxygen_bond_angstrom": 2.042, "share_of_its_oxygens_on_Si": 0.29, "share_of_its_oxygens_on_Hf": 0.71}}, "Si_O_Si_bridges": 43, "oxygens_on_one_Si": 10, "O_O_bonds": 0}, "structure_from_the_learned_potentials": {"cell_angstrom": [10.5, 10.5, 29.0], "elements": "Si Si O O O O Si Si O Si Si Si O O Si O O O O O Si Si Si O Si Si O O Si Si O Si O O O O O Si Si O O O O O O O O O O O Si O Si O O O Si O O O Si O O O O O O O O Si Si O O O O O Hf Hf Hf O O O Hf O O O O O Hf O Hf O Hf O O O O Hf O O Hf O Hf Hf Hf O O Hf Hf O Hf O O O O O Hf O O O O O Hf Hf Hf O Hf O Hf O O O O O O Hf O O O O O Hf O Hf Rb Rb Zr O Zr O O Rb O Zr O O O Rb O O Zr O", "tags": "111011101000100000101010100111110001000011100110010010100101111001100101112111111212122221212121122212221112112222121112212121122211112222221121111111111111111111", "positions_angstrom": [[0.255, 0.38, 11.11], [8.271, 0.969, 9.105], [1.827, 5.675, 9.416], [2.651, 1.291, 7.099], [0.951, 0.428, 14.538], [7.017, 9.153, 12.707], [4.337, 6.116, 11.918], [8.625, 1.405, 5.99], [7.961, 6.703, 12.12], [2.862, 2.906, 7.03], [1.826, 6.92, 8.383], [10.411, 3.842, 5.94], [4.093, 5.313, 10.519], [6.499, 3.457, 7.263], [7.624, 4.631, 7.307], [4.256, 3.054, 6.108], [7.015, 5.874, 6.483], [8.949, 10.359, 5.567], [5.427, 7.27, 11.762], [7.37, 8.236, 5.442], [10.172, 10.092, 13.97], [3.783, 0.12, 7.137], [2.866, 4.506, 9.812], [3.461, 9.398, 6.106], [6.949, 7.927, 11.73], [7.291, 8.768, 8.648], [8.755, 1.414, 7.633], [7.655, 4.453, 13.395], [8.691, 5.333, 12.432], [7.734, 3.92, 10.16], [8.872, 0.529, 14.16], [4.4, 1.722, 13.907], [2.096, 7.242, 5.237], [6.136, 8.044, 7.758], [7.091, 1.838, 5.504], [3.314, 1.739, 12.641], [9.135, 4.276, 6.853], [0.604, 6.722, 5.724], [6.324, 7.329, 6.294], [3.176, 3.6, 8.488], [0.636, 1.776, 11.892], [10.485, 9.83, 12.352], [7.708, 2.341, 9.771], [7.843, 4.937, 8.871], [9.776, 2.42, 5.358], [7.33, 8.15, 10.127], [1.592, 8.335, 9.09], [1.421, 3.504, 6.523], [3.222, 7.095, 7.559], [8.958, 4.397, 11.119], [3.409, 7.758, 6.081], [8.639, 8.682, 7.689], [6.201, 4.038, 12.767], [4.869, 7.239, 5.573], [3.466, 8.966, 10.971], [10.0, 7.893, 5.459], [8.78, 8.806, 6.04], [1.539, 0.104, 10.17], [7.026, 10.352, 8.896], [6.42, 3.971, 11.147], [1.97, 2.622, 12.25], [5.682, 2.667, 13.448], [2.278, 3.515, 10.936], [5.224, 0.85, 6.912], [3.758, 9.966, 8.598], [1.69, 3.619, 13.506], [5.026, 5.108, 13.042], [0.204, 5.249, 5.103], [0.657, 6.54, 7.341], [2.638, 9.43, 9.748], [5.748, 2.313, 6.391], [9.432, 0.467, 10.134], [3.701, 2.587, 20.063], [1.116, 6.229, 15.534], [7.953, 2.486, 23.891], [8.576, 0.974, 18.581], [7.173, 2.408, 18.141], [4.934, 4.278, 19.765], [4.988, 7.711, 19.748], [0.699, 0.046, 17.955], [7.202, 2.038, 16.166], [2.703, 5.99, 23.885], [10.148, 7.854, 19.73], [10.395, 2.488, 23.834], [0.936, 4.555, 18.339], [7.955, 5.984, 23.886], [2.696, 9.489, 23.889], [10.348, 7.741, 21.877], [9.099, 7.737, 23.464], [8.651, 3.789, 18.643], [6.512, 9.485, 22.364], [0.684, 2.459, 20.035], [9.1, 0.734, 23.466], [1.067, 9.398, 20.194], [7.626, 4.232, 22.074], [6.432, 7.637, 18.257], [8.676, 6.045, 16.585], [3.847, 0.736, 23.464], [5.099, 0.735, 21.879], [7.628, 0.733, 22.078], [2.386, 9.355, 18.326], [5.099, 7.734, 21.877], [3.847, 7.738, 23.461], [3.849, 4.237, 23.466], [7.482, 9.569, 18.476], [6.276, 9.426, 20.197], [8.965, 9.474, 20.067], [1.263, 5.99, 22.358], [10.123, 7.408, 16.371], [6.285, 5.929, 20.205], [6.513, 5.984, 22.363], [7.627, 7.737, 22.076], [5.099, 4.236, 21.881], [10.35, 0.736, 21.878], [3.13, 0.912, 18.238], [10.396, 5.989, 23.831], [10.133, 4.415, 19.786], [6.258, 2.539, 20.128], [3.6, 7.576, 18.173], [2.377, 7.741, 22.07], [2.378, 0.74, 22.073], [2.926, 6.454, 12.694], [6.512, 2.482, 22.364], [2.121, 0.873, 16.052], [1.26, 9.49, 22.359], [7.215, 9.614, 16.395], [4.703, 0.798, 19.772], [10.391, 9.49, 23.833], [1.264, 2.489, 22.361], [2.702, 2.489, 23.89], [6.198, 4.336, 18.08], [3.786, 9.469, 19.843], [1.007, 6.117, 20.274], [3.75, 6.0, 20.162], [5.138, 9.485, 23.832], [9.1, 4.234, 23.461], [5.144, 2.485, 23.838], [5.145, 5.989, 23.837], [7.948, 9.486, 23.897], [2.378, 4.239, 22.074], [5.998, 0.678, 18.275], [10.239, 0.519, 19.628], [10.35, 4.235, 21.876], [2.377, 6.038, 18.698], [2.923, 9.129, 13.434], [5.398, 0.426, 11.049], [7.571, 5.875, 18.311], [2.754, 9.51, 16.387], [2.204, 2.798, 18.54], [1.29, 2.45, 16.854], [0.985, 7.595, 18.069], [9.613, 3.381, 15.459], [10.067, 8.698, 14.844], [1.447, 5.559, 13.734], [10.09, 5.613, 13.151], [8.994, 6.135, 19.754], [9.048, 8.212, 17.966], [5.533, 7.542, 15.465], [3.561, 2.006, 15.234], [3.478, 4.378, 18.214], [7.076, 0.416, 14.998], [5.183, 0.324, 14.116]]}, "structure_after_r2SCAN": {"cell_angstrom": [10.5, 10.5, 29.0], "elements": "Si Si O O O O Si Si O Si Si Si O O Si O O O O O Si Si Si O Si Si O O Si Si O Si O O O O O Si Si O O O O O O O O O O O Si O Si O O O Si O O O Si O O O O O O O O Si Si O O O O O Hf Hf Hf O O O Hf O O O O O Hf O Hf O Hf O O O O Hf O O Hf O Hf Hf Hf O O Hf Hf O Hf O O O O O Hf O O O O O Hf Hf Hf O Hf O Hf O O O O O O Hf O O O O O Hf O Hf Rb Rb Zr O Zr O O Rb O Zr O O O Rb O O Zr O", "tags": "111011101000100000101010100111110001000011100110010010100101111001100101112111111212122221212121122212221112112222121112212121122211112222221121111111111111111111", "positions_angstrom": [[0.31, 0.348, 10.948], [8.272, 0.963, 9.088], [1.826, 5.691, 9.425], [2.651, 1.291, 7.099], [0.979, 0.304, 14.25], [7.044, 9.155, 12.698], [4.353, 6.1, 11.814], [8.625, 1.405, 5.99], [8.032, 6.736, 12.127], [2.862, 2.906, 7.03], [1.826, 6.92, 8.383], [10.411, 3.842, 5.94], [4.168, 5.341, 10.384], [6.499, 3.457, 7.263], [7.624, 4.631, 7.307], [4.256, 3.054, 6.108], [7.015, 5.874, 6.483], [8.949, 10.359, 5.567], [5.479, 7.242, 11.795], [7.37, 8.236, 5.442], [10.217, 9.956, 13.684], [3.783, 0.12, 7.137], [2.889, 4.535, 9.786], [3.461, 9.398, 6.106], [6.982, 7.908, 11.726], [7.291, 8.768, 8.648], [8.755, 1.414, 7.633], [7.571, 4.452, 13.342], [8.668, 5.314, 12.447], [7.743, 3.914, 10.148], [8.93, 0.396, 13.816], [4.383, 1.623, 13.739], [2.096, 7.242, 5.237], [6.136, 8.044, 7.758], [7.091, 1.838, 5.504], [3.275, 1.653, 12.481], [9.135, 4.276, 6.853], [0.604, 6.722, 5.724], [6.324, 7.329, 6.294], [3.176, 3.6, 8.488], [0.613, 1.763, 11.716], [10.572, 9.705, 12.083], [7.743, 2.328, 9.781], [7.843, 4.937, 8.871], [9.776, 2.42, 5.358], [7.333, 8.159, 10.131], [1.532, 8.36, 9.01], [1.421, 3.504, 6.523], [3.222, 7.095, 7.559], [8.948, 4.392, 11.124], [3.409, 7.758, 6.081], [8.639, 8.682, 7.689], [6.148, 3.998, 12.683], [4.869, 7.239, 5.573], [3.484, 8.753, 10.823], [10.0, 7.893, 5.459], [8.78, 8.806, 6.04], [1.651, 0.123, 10.085], [7.026, 10.352, 8.896], [6.398, 3.977, 11.069], [1.952, 2.564, 12.157], [5.633, 2.593, 13.264], [2.302, 3.592, 10.95], [5.224, 0.85, 6.912], [3.758, 9.966, 8.598], [1.652, 3.476, 13.461], [4.95, 5.043, 12.944], [0.204, 5.249, 5.103], [0.657, 6.54, 7.341], [2.642, 9.37, 9.68], [5.748, 2.313, 6.391], [9.484, 0.412, 9.999], [3.774, 2.428, 19.626], [1.349, 6.132, 15.341], [8.04, 2.297, 23.423], [8.656, 0.779, 18.096], [7.23, 2.185, 17.633], [5.021, 4.085, 19.294], [5.082, 7.509, 19.297], [0.771, -0.199, 17.473], [7.206, 1.75, 15.698], [2.79, 5.802, 23.417], [10.216, 7.664, 19.299], [10.482, 2.3, 23.366], [1.009, 4.385, 17.9], [8.042, 5.796, 23.418], [2.784, 9.301, 23.421], [10.436, 7.553, 21.409], [9.187, 7.549, 22.996], [8.711, 3.587, 18.187], [6.6, 9.297, 21.896], [0.748, 2.272, 19.585], [9.188, 0.546, 22.998], [1.145, 9.228, 19.739], [7.713, 4.044, 21.606], [6.516, 7.424, 17.816], [8.798, 5.826, 16.165], [3.934, 0.548, 22.996], [5.186, 0.547, 21.411], [7.715, 0.545, 21.61], [2.471, 9.126, 17.934], [5.187, 7.546, 21.409], [3.934, 7.55, 22.993], [3.936, 4.049, 22.998], [7.554, 9.38, 18.029], [6.371, 9.224, 19.739], [9.053, 9.302, 19.612], [1.35, 5.802, 21.89], [10.18, 7.23, 15.993], [6.377, 5.716, 19.739], [6.6, 5.796, 21.895], [7.714, 7.548, 21.608], [5.186, 4.048, 21.413], [10.438, 0.548, 21.41], [3.158, 0.718, 17.87], [10.483, 5.801, 23.363], [10.193, 4.22, 19.321], [6.326, 2.337, 19.652], [3.69, 7.381, 17.727], [2.464, 7.552, 21.602], [2.465, 0.552, 21.604], [2.905, 6.4, 12.504], [6.599, 2.294, 21.896], [2.133, 0.672, 15.788], [1.348, 9.302, 21.891], [7.228, 9.344, 15.964], [4.766, 0.62, 19.326], [10.478, 9.302, 23.365], [1.351, 2.3, 21.893], [2.789, 2.301, 23.422], [6.267, 4.122, 17.594], [3.885, 9.263, 19.416], [1.089, 5.93, 19.821], [3.833, 5.803, 19.701], [5.225, 9.297, 23.364], [9.187, 4.046, 22.993], [5.231, 2.297, 23.37], [5.233, 5.801, 23.369], [8.036, 9.298, 23.429], [2.465, 4.05, 21.606], [6.053, 0.468, 17.829], [10.319, 0.339, 19.147], [10.437, 4.046, 21.408], [2.451, 5.85, 18.242], [2.862, 9.003, 13.233], [5.305, 0.381, 10.914], [7.642, 5.643, 17.842], [2.856, 9.311, 16.004], [2.284, 2.656, 18.124], [1.239, 2.23, 16.548], [1.054, 7.419, 17.672], [9.633, 3.029, 15.042], [10.13, 8.53, 14.478], [1.494, 5.434, 13.568], [10.062, 5.514, 13.203], [9.077, 5.945, 19.268], [9.128, 8.046, 17.52], [5.161, 7.473, 15.314], [3.597, 1.895, 15.089], [3.564, 4.208, 17.734], [7.08, 0.074, 14.516], [5.106, 0.191, 13.8]]}, "run_times": ["melt and quench of 2 cells with the learned potential PET-MAD, 64 runs (162 atoms): 2,123 to 4,220 s each on 4 vCPUs (AMD EPYC, Intel Xeon).", "r²SCAN relaxation, 127 runs (162 atoms): 100 to 1,238 s each on 16 vCPUs (AMD EPYC, Intel Xeon).", "HSE06 single point, 4 runs (162 atoms): 411 to 592 s each on 16 vCPUs (AMD EPYC)."]}